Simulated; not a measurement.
{"formula": "Hf4C2As", "space_group": "Cmcm", "property": "electric field gradients and quadrupole couplings", "method": {"name": "r²SCAN", "program": "dft", "known_error": "In our tests on 74 crystals, 83 quadrupole couplings of various elements lay typically 10% from the measured ones, and within 25% four times in five, though small ones can be far off."}, "notes": ["The gradients are for atoms at rest. Vzz is the tensor's principal value of largest size. A coupling is the size of eQVzz/h, for the isotope's tabulated quadrupole moment Q (Stone, IAEA, INDC(NDS)-0833, 2021). A site's number counts its element's sites in the structure's order.", "Spin–orbit coupling is left out, which can move the gradients at and beside Hf. In our tests it moved some heavy elements' by next to nothing, and Bi's in Bi₂Se₃ by over half."], "caution": "Some of these results are doubtful; see the notes after them.", "structure": {"cell": {"a": 3.418, "b": 11.042, "c": 11.526}, "sites": [["Hf", "4a", 0, 0, 0], ["Hf", "4c", 0, 0.4263, 0.25], ["Hf", "8f", 0, 0.2637, 0.6076], ["C", "8f", 0, 0.3646, 0.0628], ["As", "4c", 0, 0.1079, 0.25]], "relaxed_in": "r²SCAN", "starting_structure": "a calculated one from the Alexandria database"}, "values": {"sites": {"Hf1": {"Vzz_1e21_V_per_m2": 44.5, "asymmetry": 0.06, "isotope": "177Hf", "quadrupole_coupling_size_MHz": 3629, "highest_NQR_line_MHz": 777}, "Hf2": {"Vzz_1e21_V_per_m2": -26.2, "asymmetry": 0.94, "isotope": "177Hf", "quadrupole_coupling_size_MHz": 2131, "highest_NQR_line_MHz": 413}, "Hf3": {"Vzz_1e21_V_per_m2": -16.6, "asymmetry": 0.59, "isotope": "177Hf", "quadrupole_coupling_size_MHz": 1349, "highest_NQR_line_MHz": 279}, "C": {"Vzz_1e21_V_per_m2": -0.66, "asymmetry": 0.17}, "As": {"Vzz_1e21_V_per_m2": -9.32, "asymmetry": 0.76, "Vzz_axis": "along a", "isotope": "75As", "quadrupole_coupling_size_MHz": 70.1, "highest_NQR_line_MHz": 38.3}}}, "ground_state": {"method": "r²SCAN", "program": "dft", "energy_above_hull_meV_per_atom": 48, "magnetic_order": "none"}, "notes_on_the_results": {"notes": ["By Löwdin's projections, As's p orbital along the axis of Vzz holds 1.31 electrons, and the two across it 1.26 each on average. These counts move charge from anions to cations, so they compare only between sites with like neighbours, and to about 0.03 electron. In our tests an imbalance of under 0.2 electron followed the gradient poorly.", "At Hf1, Hf2, Hf3 and C, a coarser mesh of k-points may change the gradient by up to a quarter, or by 0.04 × 10²¹ V/m² where it is small.", "Where the asymmetry is near 1, Vzz's sign and axis say little."]}, "run_times": {"this_property": ["r²SCAN single point with electric field gradients, 2 runs (14 atoms): 12 s (450 k-points) and 18 s (882 k-points) on 16 vCPUs (AMD EPYC).", "r²SCAN single point (14 atoms, 450 k-points): 22 s on 16 vCPUs (AMD EPYC).", "Together these used 14 vCPU-minutes."]}}